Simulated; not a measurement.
{"formula": "GeP2", "space_group": "Pbam", "property": "point defect", "of": {"defect": "Ge vacancy", "site": ["Ge", "4h", 0.1978, 0.7686, 0.5]}, "method": {"name": "r²SCAN+rVV10 supercell at one k-point, searched from several starting structures in PBEsol, corrected for its size, and set against HSE06's band edges", "program": "VASP 6.6.1, with our DFT code for the band edges and the permittivity, and pydefect 0.10.1 for the correction"}, "notes": ["Charges from +2 to −2 were calculated, in a supercell of 72 atoms whose images lie 10.1 Å apart. There, at one mean-value k-point, away from Γ, VASP relaxed 17 defect structures with PBEsol, and then, with r²SCAN+rVV10, the best at each charge that the defect held. A relaxation stops, often at its first step in the second functional, once it is predicted to gain under 4 meV more in the first or 8 meV in the second, and that gain is counted. One that runs out of steps may have up to 50 meV left. The size correction (after Kumagai and Oba) uses a static permittivity of 9.5 to 12.1 by axis. Of two sites it is on the one that is lowest at a charge of 0, by 0.12 eV in PBEsol. Its other charges were started only there, and on another site its levels may differ.", "Two or more of the vacancy's holes can bond the anions around it in many ways, and the search began from few of those. In our tests on cations' vacancies a wider one lowered some states by over 1 eV, and changed the stable charges of 25 of 38, mostly by adding a positive one low in the gap. So at the charges that hold that many holes the energy may be too high, and a stable charge or a level may be missing or wrong.", "The remaining notes are on the crystal's structure and ground state.", "The gap in r²SCAN+rVV10 is typically 20 to 30% too narrow, by our tests."], "caution": "Some of these results are doubtful; see the notes after them.", "values": {"host_band_gap_eV": 1.64, "stable_charges": [0, -1], "further_charges_may_be_stable": true, "transition_levels": [{"charges": "0/-1", "above_valence_band_eV": 1.32, "below_conduction_band_eV": 0.32}], "formation_energy_with_fermi_level_at_valence_band_top_eV": {"+1": 1.25, "0": 1.08, "-1": 2.41, "-2": 4.4}, "formation_energy_with_fermi_level_in_mid_gap_eV": 1.08, "growth_for_these_energies": {"favours_the_defect": "most", "chemical_potentials_from_elements_at_0_K_eV": {"Ge": -0.04}, "in_equilibrium_with": ["elemental P", "solid GeP from the Materials Project"]}, "unpaired_electrons": {"0": 0, "-1": 1}, "capture_of_a_carrier": {"charge_before": -1, "captures": "hole", "zero_phonon_line_eV": 1.32, "relaxation_energy_eV": 0.17, "mean_phonon_energy_meV": 31, "huang_rhys_factor": 5.4, "classical_barrier_to_nonradiative_capture_eV": 1.99, "emission_peak_if_radiative_eV": 1.15, "emission_width_at_300_K_eV": 0.23}}, "structure": {"cell": {"a": 10.056, "b": 14.477, "c": 3.504}, "sites": [["Ge", "4g", 0.0849, 0.1429, 0], ["Ge", "4h", 0.1978, 0.7686, 0.5], ["P", "4g", 0.1561, 0.2957, 0], ["P", "4g", 0.2242, 0.5486, 0], ["P", "4h", 0.0542, 0.8959, 0.5], ["P", "4h", 0.1123, 0.6121, 0.5]], "relaxed_in": "r²SCAN+rVV10", "starting_structure": "a guess, made by putting other elements into another crystal's structure, and relaxing or resizing it with learned potentials"}, "ground_state": {"method": "r²SCAN+rVV10", "program": "our DFT code", "energy_above_hull_meV_per_atom": 3, "magnetic_order": "none"}, "notes_on_the_results": {"notes": ["Aligned by the mean electrostatic potential, HSE06's valence-band top lies 0.23 eV below r²SCAN+rVV10's, and its conduction-band bottom 0.20 eV above r²SCAN+rVV10's, whose gap is 1.21 eV with the supercell's settings. Unless it is said below, a deep level stays put while those edges move, so its depth changes by that edge's shift.", "No positive state was found to be stable in the gap (though the crossing (+1/0) lies only 0.17 eV inside the valence band).", "At a charge of 0, one P atom nearby moves 2.3 Å, into the empty site, and then has 3 P at 2.19 to 2.33 Å, and 6 atoms have between them formed 3 P–P bonds of 2.19 to 2.33 Å and 1 Ge–Ge bond of 2.80 Å. At a charge of −1, with one unpaired electron and 50% of the atoms' spin on two Ge, one P atom nearby moves 2.3 Å, into the empty site, and then has 3 P at 2.18 to 2.34 Å, and 6 atoms have between them formed 3 P–P bonds of 2.18 to 2.34 Å and 1 Ge–Ge bond of 2.83 Å.", "At a charge of −2 it or the atoms near it can rearrange, but the best such structure that was found misses being stable by 0.36 eV where it comes nearest: one P atom nearby moves 2.1 Å, into the empty site, and then has 3 P at 2.20 to 2.29 Å, and 6 atoms have between them formed 3 P–P bonds of 2.20 to 2.29 Å and 1 Ge–Ge bond of 2.87 Å.", "These energies put the crystal 3 meV per atom above its competing phases of other formulas, which is within the functional's error, so it is taken as level with them, which narrows the chemical potentials' range or fixes them.", "At a charge of −1 the defect can capture a hole from the valence-band top, which frees 1.32 eV. The atoms then move, by 2.1 amu^½ Å in mass-weighted distance, and give 0.17 eV to phonons, so the emission peaks at 1.15 eV. By the forces that set off that motion, the phonons' mean energy is 31 meV, and so the Huang–Rhys factor is 5.4. That makes the band 0.17 eV wide at half its height in the cold, and 0.23 eV at 300 K. The two states' parabolas cross 2.0 eV up, which is the classical barrier to capture without light. Any error in HSE06's gap passes into these energies. Stiff modes rule the phonons' mean energy, so the Huang–Rhys factor is a lower bound. In our tests in GaN, this method's emission peaks were 0.15 to 0.9 eV too low.", "With the Fermi level at the valence-band top, the formation energy is 2.67 eV at a charge of +2. By these runs that charge is never stable, and in a larger cell the defect may not keep it.", "At a charge of +1, where it isn't stable, the last carriers may be the band's own, which only so small a cell holds near the defect. At a charge of 0 and −1 it has in effect become P on Ge's site beside a vacancy of P. No barrier to that change was calculated, so a plain vacancy may persist, with other levels. Only the nearest neighbours are listed, so longer bonds may be left out.", "The remaining notes are on the crystal's structure and ground state.", "Learned potentials relaxed some other structures of this formula and put them higher, and DFT didn't calculate them, so one may still be lower."], "on_the_method": {"known_error": "This sort of defect wasn't checked systematically, but donors' levels deeper than 0.1 eV were 0.4 eV from measured ones on average, and anion vacancies' 0.6 eV; formation energies were 0.5 eV off for Schottky and Frenkel pairs, nearly all in halides, and a like calculation of neutral oxygen vacancies was 0.8 eV off."}}, "run_times": {"this_property": ["Our DFT code, r²SCAN single point (24 atoms, 20 k-points): 12 s on 4 vCPUs (AMD EPYC).", "Our DFT code, r²SCAN single point (24 atoms, 84 k-points): 12 s on 16 vCPUs (AMD EPYC).", "Our DFT code, r²SCAN single point with band energies, 2 runs (24 atoms, 20 k-points): 8 s (bands at 14 k-points) and 15 s (bands at 43 k-points) on 16 vCPUs (AMD EPYC).", "Our DFT code, r²SCAN single point with band energies, 2 runs (24 atoms, 20 k-points): 14 s (bands at 7 k-points) and 17 s (bands at 12 k-points) on 4 vCPUs (AMD EPYC).", "Our DFT code, HSE06 single point with band energies (24 atoms, 32 k-points, bands at 3 k-points): 3.4 min on 32 vCPUs (Intel Xeon).", "Our DFT code, r²SCAN single point with band energies (24 atoms, 32 k-points, bands at 4 k-points): 28 s on 4 vCPUs (Intel Xeon).", "Our DFT code, r²SCAN DFPT Γ-point phonons, permittivity and Born charges with their ground state (24 atoms, 60 k-points, further k-points of its own for the field's response): 7.1 min on 16 vCPUs (Intel Xeon).", "pydefect, finite-size charge corrections, 17 runs: 2 to 3 s each on 4 vCPUs (AMD EPYC), summing to 43 s.", "Its runs, timed or not, include those on the perfect crystal, and any on an element, but not those behind its hull of competing phases."]}}